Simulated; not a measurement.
{"material": "amorphous As₃₈Ge₁₃Te₄₉", "family": "chalcogenide glasses", "design": {"Ge": 13, "As": 38, "Sb": 0, "Si": 0, "Ga": 0, "chalcogens": {"Te": 100}}, "nominal_atomic_percent": {"As": 38, "Ge": 13, "Te": 49.0}, "method": "A learned potential (a NEP fitted to r²SCAN-D3) cooled 16 melts of about 400 atoms from 1400 K at 0.5 K/ps in LAMMPS. The melts were cooled under 0.1 GPa, which was then released. The densities and neighbours are the potential's, at 300 K, over the 16 that stayed amorphous. The mean coordination counts an atom's neighbours, which lie within 1.18 times the sum of the covalent radii. The neighbours are counted in the same way. The rest are means over small cells, which the potential quenched faster. r²SCAN-D3 in the DFT code relaxed the atoms without spin, in a cell whose volume the potential had set, and HSE06 was run on the result. A gap lies between a cell's highest filled and lowest empty levels at Γ. The gap without tail states leaves about four orbitals per hundred atoms out of each band. The formation energy is from the elements' crystals, with no correction. The quench is many orders of magnitude faster than any real melt's, and the glass has no hydrogen or pores, so a deposited film may be denser or lighter. This composition may crystallise or unmix when it is really melted. In tests r²SCAN-D3 lowered the potential's resting cells by 20 to 75 meV/atom, so the potential's structures are approximate.", "check_against_measurements": {"summary": "This method's density was compared with 44 bulk chalcogenide glasses. It was 5% low on average and 12% low at worst, and a change between any two was off by 4.4% (root mean square). Between like glasses of one series it did no better than keeping the volume of an atom constant. The error follows the composition, for a reason that is unchecked. Ge–As–Se glasses with at most 25% Ge and at least 60% Se were 6 to 10% too light and GeS₂ 12%, while selenides with 33 to 40% Ge were within 2%, glasses with Ga within about 3%, and tellurides 0 to 5% too light. The number density is the same quantity over the known mean mass, so it has the same errors. No deposited film was compared, and nor was any gap, formation energy or coordination number.", "properties": {"density": {"bar": "met", "least_change_taken_as_resolved": "13%"}, "number density": {"bar": "met", "least_change_taken_as_resolved": "13%"}}}, "density_g_per_cm3": {"mean": 5.172, "standard_error": 0.008}, "atoms_per_nm3": {"mean": 31.012, "standard_error": 0.049}, "mean_coordination": {"mean": 2.712, "standard_error": 0.005}, "formation_energy_ev_per_atom": {"mean": 0.088, "standard_error": 0.005}, "r2scan_gap_ev": {"mean": 0.484, "standard_error": 0.077}, "r2scan_gap_without_tail_states_ev": {"mean": 1.057, "standard_error": 0.026}, "hse06_gap_ev": {"mean": 0.731, "standard_error": 0.091}, "hse06_gap_without_tail_states_ev": {"mean": 1.401, "standard_error": 0.03}, "each_glass_density_g_per_cm3": [5.124, 5.134, 5.119, 5.122, 5.17, 5.227, 5.186, 5.172, 5.186, 5.172, 5.182, 5.223, 5.184, 5.197, 5.169, 5.185], "neighbours": {"As": {"As": {"number": 1.447, "distance_angstrom": 2.513}, "Ge": {"number": 0.406, "distance_angstrom": 2.494}, "Te": {"number": 1.19, "distance_angstrom": 2.671}}, "Ge": {"As": {"number": 1.188, "distance_angstrom": 2.494}, "Ge": {"number": 0.07, "distance_angstrom": 2.523}, "Te": {"number": 2.684, "distance_angstrom": 2.65}}, "Te": {"As": {"number": 0.923, "distance_angstrom": 2.671}, "Ge": {"number": 0.712, "distance_angstrom": 2.65}, "Te": {"number": 0.495, "distance_angstrom": 2.889}}}, "small_cells": {"asked": 6, "relaxed": 6, "with_hse06": 6, "whose_relaxation_ended_early": 0, "with_crystalline_order": 0}, "run_times": ["a learned potential's quench at 0.5 K/ps in LAMMPS, 4 melts to a run, 4 runs (400 atoms): 4,374 to 6,555 s each on 4 vCPUs (AMD EPYC, Intel Xeon).", "a learned potential's quench of 6 small cells in LAMMPS (79 atoms): 170 s on 4 vCPUs (Intel Xeon).", "r²SCAN-D3 relaxation, 6 runs (78 to 80 atoms): 113 to 509 s each on 16 vCPUs (AMD EPYC, Intel Xeon).", "r²SCAN-D3 single point, 6 runs (78 to 80 atoms): 14 to 33 s each on 16 vCPUs (AMD EPYC, Intel Xeon).", "HSE06 single point, 6 runs (78 to 80 atoms): 34 to 54 s each on 16 vCPUs (AMD EPYC, Intel Xeon)."]}